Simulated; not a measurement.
{"formula": "KLiMnO2", "space_group": "C2/m", "property": "Bader charges", "method": {"name": "r²SCAN+U (U = 1.7 eV on Mn), with Bader's analysis of the density", "program": "our DFT code", "known_error": "In our tests on over 100 crystals, our DFT code's and VASP's mean charges of an element differed by 0.01 e in the median, and by about 0.3 e at most, in perchlorates, where our DFT code's match a calculation with all the electrons."}, "notes": ["Sites are numbered by element in the order of the structure's list, and are given only where an element's atoms differ by 0.05 e or more.", "A Bader charge is not an oxidation state: in a salt it's usually smaller, and in an alloy it also counts how the atoms share the space.", "Our own script averages the atoms' charges, and gives any maximum of the density on a bond between two like atoms of a non-metal or metalloid to those atoms.", "The remaining notes are on the crystal's structure and ground state.", "In our tests on oxides of divalent Mn or Ni, the gap in r²SCAN with a U was mostly too narrow, by up to 1.8 eV.", "r²SCAN+U can choose the wrong magnetic order, or give one to a crystal that really has none."], "caution": "The crystal's structure or ground state is in some doubt; see the notes after the results.", "structure": {"cell": {"a": 11.075, "b": 3.377, "c": 8.339, "beta": 120.73}, "sites": [["K", "4i", 0.1586, 0, 0.1313], ["Li", "4i", 0.3375, 0, 0.5547], ["Mn", "4i", 0.0447, 0, 0.6832], ["O", "4i", 0.1626, 0, 0.5586], ["O", "4i", 0.4685, 0, 0.1935]], "relaxed_in": "r²SCAN+U (U = 1.7 eV on Mn)", "starting_structure": "a calculated one from the Materials Project"}, "values": {"mean_charges_e": {"K": 0.8, "Li": 0.88, "Mn": 1.32, "O": -1.5}, "charges_of_unlike_sites_e": {"O1": -1.54, "O2": -1.46}, "mean_basin_volumes_Å3": {"K": 18.4, "Li": 2.9, "Mn": 12.4, "O": 16.7}}, "ground_state": {"method": "r²SCAN+U", "program": "our DFT code", "energy_above_hull_meV_per_atom": 0, "magnetic_order": "antiferromagnetic"}, "notes_on_the_results": {"notes": ["The remaining notes are on the crystal's structure and ground state.", "Learned potentials relaxed some other structures of this formula and put them higher, and DFT didn't calculate them, so one may still be lower."]}, "run_times": {"this_property": ["Our DFT code, r²SCAN+U single point with Bader charges (20 atoms, 168 k-points, spin-polarised): 35 s on 16 vCPUs (AMD EPYC)."]}}